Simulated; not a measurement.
{"material": "amorphous SiO₂/largely crystalline HfO₂ with an oxide layer of 75% Al and 25% Lu", "family": "dipole layers between amorphous silica and largely crystalline hafnia", "design": {"dopant": "Al", "codopant": "Lu", "share": 25}, "added_cations_1e14_per_cm2": {"Al": 5.44, "Lu": 1.81}, "method": "Learned potentials made this structure. NEP89 quenched the two films, and PET-MAD relaxed them, and then, with every mass set to 25 u, melted the middle of the stack at 5000 K, held it at 3200 K for 4.5 ps, cooled it to 1400 K in 9 ps and then to 100 K, and relaxed it. r²SCAN at 500 eV (PAW, Γ point, dipole correction) then relaxed it for up to 12 steps, towards 0.12 eV/Å. Atoms tagged 0 stayed where the potentials put them, and those tagged 2 moved as one body. The undoped stacks' and crystalline oxides' values were calculated beforehand in the DFT code, with the same PAW files. A threshold shift is the vacuum step of a blank, which is the same stack with a layer of HfO₂, less this stack's.", "check_against_measurements": "This method missed its check: for six elements, differences between mean shifts were 0.32 V off, where 0.25 was allowed and predicting no change gives 0.44. That supports a large change's direction, and not its size. The other quantities are unchecked. Measured with Al alone, in other stacks: +40 mV for each 10¹⁴/cm² (Suarez-Segovia et al., IEEE Electron Device Letters), and +0.12 V for 0.56 nm of its oxide (Zheng et al., IEEE Transactions on Electron Devices, 2022). No measured shift was compared for Lu.", "limits": "There is no silicon channel, gate metal or fixed charge, and the layer was put at the interface by hand. The potentials have no explicit long-range electrostatics. PET-MAD's energies favour large dipoles more than r²SCAN's do, so it probably exaggerates differences between layers. The slab's free faces can set its gap. The melt's height is fixed by an assumed volume for each oxide, which the added thickness mostly repeats.", "note": "This is one small glass. Its step scatters from glass to glass by 0.6 to 1.2 V, depending on the layer, so only the mean of many is a prediction. A state's shares are as the DFT code divides it among the atoms, and another division would give other shares.", "zero_of_the_shifts": "The blank only adds HfO₂ to HfO₂, which should shift nothing, yet its vacuum step lies 0.26 ± 0.05 V from that of the stack with no layer, for an unknown cause. So the zero of these shifts is unsure by about that much, and those from the blank were mostly more negative than the measured ones. This layer's mean shift is negative from the blank and positive from the stack with no layer, so the calculation doesn't show which way it moves a threshold.", "threshold_shift_of_all_cells_V": {"mean": -0.041, "standard_error": 0.077, "cells": 127, "mean_from_the_stack_with_no_layer": 0.223}, "r2SCAN": {"vacuum_step_hafnia_less_silica_eV": -1.08, "slab_gap_eV": 4.263, "highest_filled_state_shares": {"Si": 0.0, "O": 0.96, "Hf": 0.04, "Al": 0.0, "Lu": 0.0}, "lowest_empty_state_shares": {"Si": 0.0, "O": 0.42, "Hf": 0.57, "Al": 0.0, "Lu": 0.0}, "threshold_shift_V": -0.536, "largest_force_left_eV_per_angstrom": 0.103, "dopants": {"Al": {"effective_coordination_number": 4.06, "oxygen_bond_angstrom": 1.78, "share_of_its_oxygens_on_Si": 0.43, "share_of_its_oxygens_on_Hf": 0.57}, "Lu": {"effective_coordination_number": 5.15, "oxygen_bond_angstrom": 2.208, "share_of_its_oxygens_on_Si": 0.58, "share_of_its_oxygens_on_Hf": 0.58}}, "Si_O_Si_bridges": 41, "oxygens_on_one_Si": 14, "O_O_bonds": 0}, "structure_from_the_learned_potentials": {"cell_angstrom": [10.5, 10.5, 29.0], "elements": "Si O Si O O O O O O Si O O O O Si Si O Si O Si O O O O Si O Si Si O O Si O O Si Si Si O O O Si O Si O O O Si Si Si Si O O O O O O O O O O O Si Si O O Si O O Si O O O O Hf O O O O O O O O O O O Hf Hf Hf O Hf O O O O O Hf Hf O O Hf O Hf O O O Hf O O O O Hf Hf O O Hf O O O O Hf Hf O O Hf Hf O O Hf O O Hf O O O Hf Hf O O O Hf O Hf O Hf O Al O Al Lu Lu O O O O Al O Al O Al O O O O Al O", "tags": "11101010110010101110000110000110000010011010110111100110111000100001110011112122211211121222111221212222121122212221211121121112211112211221222211111111111111111111", "positions_angstrom": [[5.844, 10.109, 10.763], [0.232, 0.984, 10.73], [4.24, 8.764, 15.392], [9.895, 1.526, 6.36], [7.646, 2.993, 13.162], [2.95, 8.216, 5.638], [5.656, 8.65, 14.548], [3.954, 6.67, 9.063], [9.835, 3.116, 11.831], [0.018, 1.724, 12.244], [7.539, 0.433, 5.591], [5.524, 9.154, 5.563], [1.34, 7.496, 12.119], [8.316, 4.594, 8.003], [7.605, 2.41, 14.674], [4.426, 3.384, 8.886], [3.872, 2.076, 12.626], [7.206, 4.535, 9.206], [2.356, 2.276, 10.472], [0.412, 2.685, 6.903], [1.203, 8.597, 7.549], [1.874, 0.763, 8.527], [1.94, 2.366, 6.486], [7.06, 5.977, 9.925], [7.522, 6.499, 11.392], [10.326, 4.081, 6.338], [7.068, 9.426, 6.033], [8.041, 10.284, 8.633], [0.317, 2.795, 8.532], [5.386, 8.662, 10.199], [2.753, 2.521, 13.73], [9.375, 7.399, 7.583], [2.1, 6.208, 7.132], [9.219, 7.242, 5.966], [4.06, 9.236, 6.292], [2.875, 1.327, 7.337], [2.922, 4.05, 14.234], [3.12, 4.274, 8.557], [8.546, 5.795, 5.641], [8.338, 3.715, 11.862], [5.975, 10.271, 12.315], [1.636, 7.568, 6.359], [8.415, 7.801, 11.252], [5.764, 4.244, 8.532], [7.634, 3.473, 10.399], [3.856, 1.924, 11.042], [8.265, 1.59, 6.468], [4.123, 8.246, 9.304], [1.544, 7.578, 10.543], [4.7, 3.151, 10.446], [7.385, 10.324, 10.119], [0.289, 7.352, 5.433], [3.415, 0.221, 6.294], [8.433, 5.3, 12.062], [2.752, 8.585, 10.135], [9.588, 9.929, 8.297], [3.999, 7.627, 16.518], [4.576, 0.602, 10.406], [8.01, 9.192, 13.697], [7.849, 1.303, 8.047], [10.303, 8.498, 8.347], [2.657, 5.803, 8.607], [1.572, 6.15, 9.767], [7.112, 9.356, 7.665], [8.732, 4.411, 6.46], [4.313, 8.902, 7.844], [8.168, 8.371, 5.432], [1.117, 1.749, 9.559], [9.632, 0.625, 13.005], [0.175, 8.318, 9.945], [4.19, 2.051, 7.983], [7.878, 3.098, 5.967], [9.601, 10.051, 15.158], [6.204, 8.865, 18.754], [9.492, 0.449, 17.707], [7.525, 0.788, 19.957], [0.698, 4.234, 23.567], [4.393, 5.944, 19.574], [4.2, 4.235, 23.568], [0.699, 9.484, 23.568], [9.451, 1.825, 21.558], [10.198, 8.45, 16.409], [9.131, 5.92, 17.625], [7.7, 9.483, 23.567], [7.311, 4.422, 17.534], [2.072, 7.361, 16.962], [7.53, 10.254, 18.254], [4.201, 9.483, 23.568], [2.537, 1.639, 19.397], [5.95, 9.8, 21.748], [5.948, 1.827, 21.558], [9.451, 9.8, 21.747], [2.951, 1.566, 17.454], [6.452, 1.207, 14.686], [10.458, 2.259, 16.78], [2.449, 8.333, 23.138], [4.196, 7.043, 23.505], [8.939, 1.729, 15.316], [9.451, 3.084, 23.14], [7.818, 9.489, 16.278], [4.2, 5.668, 22.038], [7.702, 4.234, 23.568], [7.702, 7.042, 23.508], [4.201, 1.793, 23.515], [0.292, 9.545, 18.348], [2.449, 4.552, 21.749], [0.782, 0.599, 15.772], [3.779, 3.257, 19.534], [9.451, 4.548, 21.745], [5.95, 3.083, 23.141], [9.451, 8.332, 23.139], [7.389, 3.529, 19.465], [0.7, 7.042, 23.512], [4.201, 0.421, 22.042], [2.444, 7.079, 21.554], [1.01, 0.171, 19.836], [0.701, 1.793, 23.514], [0.176, 5.021, 19.846], [6.053, 7.054, 19.379], [9.562, 3.308, 19.713], [2.452, 1.831, 21.56], [8.945, 8.575, 18.794], [8.309, 7.508, 16.659], [2.45, 3.085, 23.142], [6.202, 1.236, 17.777], [0.66, 2.529, 18.804], [9.685, 6.706, 19.368], [5.951, 4.551, 21.75], [5.951, 7.076, 21.556], [5.776, 2.193, 19.512], [4.276, 0.73, 19.932], [4.292, 10.243, 16.037], [7.752, 6.097, 19.962], [7.701, 0.418, 22.04], [0.699, 5.67, 22.038], [9.024, 3.31, 17.732], [1.559, 6.517, 15.137], [7.7, 1.792, 23.51], [0.701, 0.42, 22.041], [0.948, 7.53, 18.691], [7.702, 5.667, 22.038], [9.453, 7.076, 21.556], [5.95, 8.333, 23.138], [2.451, 9.804, 21.751], [6.51, 10.143, 13.905], [2.926, 8.725, 14.424], [2.021, 4.801, 15.536], [4.967, 1.955, 16.219], [9.652, 9.19, 11.993], [5.322, 3.788, 17.693], [0.73, 3.729, 15.862], [6.956, 3.457, 15.738], [1.332, 2.091, 13.085], [1.541, 7.816, 13.85], [3.137, 1.6, 14.979], [7.001, 7.614, 13.847], [6.364, 6.815, 12.474], [2.538, 0.348, 16.186], [2.741, 5.28, 17.193], [0.134, 8.862, 13.87], [2.038, 9.406, 17.256], [6.632, 6.36, 17.544], [3.911, 4.662, 18.441], [7.882, 6.701, 14.993]]}, "structure_after_r2SCAN": {"cell_angstrom": [10.5, 10.5, 29.0], "elements": "Si O Si O O O O O O Si O O O O Si Si O Si O Si O O O O Si O Si Si O O Si O O Si Si Si O O O Si O Si O O O Si Si Si Si O O O O O O O O O O O Si Si O O Si O O Si O O O O Hf O O O O O O O O O O O Hf Hf Hf O Hf O O O O O Hf Hf O O Hf O Hf O O O Hf O O O O Hf Hf O O Hf O O O O Hf Hf O O Hf Hf O O Hf O O Hf O O O Hf Hf O O O Hf O Hf O Hf O Al O Al Lu Lu O O O O Al O Al O Al O O O O Al O", "tags": "11101010110010101110000110000110000010011010110111100110111000100001110011112122211211121222111221212222121122212221211121121112211112211221222211111111111111111111", "positions_angstrom": [[5.834, 10.114, 10.761], [0.161, 1.008, 10.682], [4.062, 8.656, 15.385], [9.895, 1.526, 6.36], [7.445, 2.945, 13.153], [2.95, 8.216, 5.638], [5.441, 8.57, 14.477], [3.954, 6.67, 9.063], [9.69, 3.082, 11.9], [-0.117, 1.671, 12.209], [7.539, 0.433, 5.591], [5.524, 9.154, 5.563], [1.249, 7.504, 12.12], [8.316, 4.594, 8.003], [7.373, 2.35, 14.663], [4.426, 3.384, 8.886], [3.787, 2.028, 12.635], [7.204, 4.523, 9.196], [2.334, 2.266, 10.468], [0.412, 2.685, 6.903], [1.203, 8.597, 7.549], [1.874, 0.763, 8.527], [1.94, 2.366, 6.486], [7.059, 5.973, 9.882], [7.44, 6.468, 11.371], [10.326, 4.081, 6.338], [7.068, 9.426, 6.033], [8.041, 10.284, 8.633], [0.317, 2.795, 8.532], [5.373, 8.672, 10.191], [2.618, 2.388, 13.716], [9.375, 7.399, 7.583], [2.1, 6.208, 7.132], [9.219, 7.242, 5.966], [4.06, 9.236, 6.292], [2.875, 1.327, 7.337], [2.79, 3.888, 14.303], [3.12, 4.274, 8.557], [8.546, 5.795, 5.641], [8.195, 3.677, 11.892], [5.944, 10.255, 12.313], [1.636, 7.568, 6.359], [8.366, 7.748, 11.264], [5.764, 4.244, 8.532], [7.569, 3.453, 10.394], [3.83, 1.922, 11.045], [8.265, 1.59, 6.468], [4.111, 8.246, 9.304], [1.519, 7.57, 10.549], [4.662, 3.164, 10.46], [7.377, 10.32, 10.116], [0.289, 7.352, 5.433], [3.415, 0.221, 6.294], [8.285, 5.261, 12.106], [2.736, 8.569, 10.148], [9.588, 9.929, 8.297], [3.86, 7.489, 16.494], [4.574, 0.618, 10.402], [7.847, 9.114, 13.714], [7.849, 1.303, 8.047], [10.303, 8.498, 8.347], [2.657, 5.803, 8.607], [1.573, 6.142, 9.775], [7.112, 9.356, 7.665], [8.732, 4.411, 6.46], [4.313, 8.902, 7.844], [8.168, 8.371, 5.432], [1.102, 1.746, 9.553], [9.514, 0.547, 12.94], [0.153, 8.3, 9.94], [4.19, 2.051, 7.983], [7.878, 3.098, 5.967], [9.328, 9.912, 15.176], [5.998, 8.666, 18.659], [9.186, 0.317, 17.636], [7.177, 0.62, 19.938], [0.34, 4.043, 23.527], [4.044, 5.78, 19.548], [3.841, 4.043, 23.527], [0.341, 9.292, 23.528], [9.093, 1.634, 21.518], [9.772, 8.334, 16.384], [8.748, 5.814, 17.6], [7.341, 9.291, 23.527], [7.038, 4.288, 17.556], [1.96, 7.162, 17.01], [7.255, 10.138, 18.216], [3.842, 9.292, 23.527], [2.218, 1.449, 19.363], [5.592, 9.609, 21.708], [5.59, 1.636, 21.518], [9.092, 9.609, 21.707], [2.676, 1.414, 17.429], [6.223, 1.151, 14.68], [10.2, 2.147, 16.765], [2.09, 8.141, 23.098], [3.838, 6.852, 23.465], [8.715, 1.658, 15.273], [9.092, 2.892, 23.1], [7.44, 9.405, 16.232], [3.842, 5.477, 21.997], [7.343, 4.042, 23.528], [7.344, 6.85, 23.468], [3.843, 1.602, 23.474], [0.008, 9.373, 18.225], [2.091, 4.361, 21.709], [0.53, 0.442, 15.834], [3.46, 3.076, 19.549], [9.092, 4.356, 21.705], [5.592, 2.892, 23.101], [9.092, 8.141, 23.099], [7.106, 3.34, 19.467], [0.341, 6.85, 23.472], [3.843, 0.23, 22.002], [2.086, 6.887, 21.514], [0.706, -0.029, 19.754], [0.342, 1.601, 23.473], [-0.167, 4.881, 19.823], [5.712, 6.895, 19.351], [9.247, 3.145, 19.705], [2.093, 1.639, 21.519], [8.684, 8.468, 18.792], [7.867, 7.41, 16.664], [2.091, 2.894, 23.102], [5.908, 1.086, 17.748], [0.357, 2.368, 18.804], [9.367, 6.577, 19.322], [5.593, 4.359, 21.709], [5.592, 6.885, 21.516], [5.455, 2.013, 19.487], [3.948, 0.535, 19.892], [4.089, 10.112, 16.072], [7.406, 5.936, 19.904], [7.343, 0.227, 22.0], [0.341, 5.479, 21.998], [8.765, 3.206, 17.716], [1.408, 6.404, 15.16], [7.342, 1.6, 23.47], [0.343, 0.229, 22.001], [0.648, 7.354, 18.609], [7.344, 5.476, 21.998], [9.095, 6.884, 21.516], [5.591, 8.142, 23.098], [2.093, 9.613, 21.71], [6.341, 10.073, 13.942], [2.759, 8.636, 14.414], [1.818, 4.653, 15.532], [4.702, 1.847, 16.202], [9.626, 9.105, 12.01], [5.046, 3.595, 17.73], [0.51, 3.605, 15.852], [6.726, 3.386, 15.736], [1.213, 2.02, 13.026], [1.375, 7.724, 13.886], [2.916, 1.388, 14.922], [6.802, 7.557, 13.784], [6.22, 6.806, 12.366], [2.305, 0.18, 16.164], [2.532, 5.086, 17.181], [-0.034, 8.744, 13.927], [1.797, 9.186, 17.165], [6.257, 6.183, 17.521], [3.633, 4.455, 18.456], [7.562, 6.61, 14.982]]}, "run_times": ["melt and quench of 2 cells with the learned potential PET-MAD, 64 runs (164 atoms): 2,126 to 6,002 s each on 4 vCPUs (AMD EPYC, Intel Xeon).", "r²SCAN relaxation, 128 runs (164 atoms): 113 to 1,000 s each on 16 vCPUs (AMD EPYC, Intel Xeon).", "HSE06 single point, 4 runs (164 atoms): 379 to 558 s each on 16 vCPUs (AMD EPYC)."]}